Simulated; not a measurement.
{"formula": "CsNaMgTe2", "space_group": "C2/m", "property": "refractive index and optical absorption", "method": {"name": "r²SCAN+rVV10 by independent particles, moved to HSE06's gap, without excitons, local fields, phonons or spin–orbit coupling", "program": "dft", "known_error": "In our tests on 54 crystals with direct gaps over 1.2 eV, it missed the refractive index measured below the gap by 3% on average, while Abbe numbers were about a quarter too high, and absorption near the edge was often only half the measured."}, "notes": ["If p, d or f levels of Te form a band edge, spin–orbit coupling mixes them, which can shrink the spread between polarisations.", "The onsets share the error of HSE06's gap. In our tests on 150 semiconductors to which it gave 1 to 4 eV, HSE06 missed the measured gap by 0.3 eV on average, and was up to about 1 eV too narrow in ionic ones.", "The remaining notes are on the crystal's structure and ground state.", "The gap in r²SCAN+rVV10 is typically 20 to 30% too narrow, by our tests.", "With spin–orbit coupling a gap in r²SCAN+rVV10 is usually too narrow, so it needn't be nearer the real one than the gap without."], "caution": "Some of these results are doubtful; see the notes after them.", "structure": {"cell": {"a": 15.895, "b": 4.766, "c": 11.834, "beta": 122.81}, "sites": [["Cs", "4i", 0.1708, 0, 0.1296], ["Na", "4i", 0.3483, 0, 0.5782], ["Mg", "4i", 0.0339, 0, 0.6761], ["Te", "4i", 0.157, 0, 0.5766], ["Te", "4i", 0.4437, 0, 0.1748]], "relaxed_in": "r²SCAN+rVV10", "starting_structure": "a calculated one from the Alexandria database"}, "values": {"refractive_index_at_long_wavelengths": 2.12, "electronic_permittivity": 4.49, "refractive_index_at_589_nm": 2.25, "refractive_index_at_589_nm_by_polarisation": {"at 3° from a": 2.23, "nearly perpendicular to the ab plane": 2.26, "along b": 2.27}, "birefringence_at_long_wavelengths": 0.029, "birefringence_at_589_nm": 0.042, "abbe_number": 11, "onset_of_direct_absorption_at_1_per_μm_eV": 3.02, "onset_above_band_gap_eV": 0.17, "onset_of_direct_absorption_at_10_per_μm_eV": 3.82, "direct_absorption_at_589_nm_per_μm": 0, "efficiency_of_an_ideal_solar_cell_0.5_μm_thick_by_direct_absorption_percent": 4.7}, "ground_state": {"method": "r²SCAN+rVV10", "program": "dft", "energy_above_hull_meV_per_atom": 30, "magnetic_order": "none"}, "notes_on_the_results": {"notes": ["Every transition is moved up by 0.29 eV, which makes the least direct gap 2.85 eV, as in HSE06. That is also its band gap.", "The transition across r²SCAN+rVV10's least direct gap, at Γ, is allowed: its Kane energy 2|p|²/m is 1.69 eV, as a mean over polarisations.", "Some polarisation reaches 1 per μm at 2.88 eV, and at 3.11 eV all of them do, a spread of 0.23 eV. The first polarisation lies along b and the last at 50° from a, 90° apart.", "Up to 10 eV, the mean ε₂, smoothed by 0.1 eV, has a peak of 8.7 at 5.0 eV.", "Sunlight (AM1.5G) offers 2.8 mA/cm² above the band gap of 2.85 eV, of which a film 500 nm thick on a mirror, with no reflection at its front, absorbs 2.0. With only the radiative loss of a perfect absorber with that gap, a film's efficiency would be 4.7%.", "Spin–orbit coupling, which is left out, narrows the least direct gap by 0.21 eV, and may move the onsets by as much. The Abbe number would be lower, with the edge so near to blue light."]}, "run_times": {"this_property": ["HSE06 single point with band energies (10 atoms, 30 k-points, bands at 6 k-points): 25 s on 16 vCPUs (Intel Xeon).", "r²SCAN+rVV10 single point with independent-particle optics (10 atoms, 48 k-points, 12-point k-mesh for the optics, 124 bands, k·p interpolation between the k-points): 1.7 min on 4 vCPUs (Intel Xeon).", "r²SCAN+rVV10 single point with independent-particle optics (10 atoms, 48 k-points, 1 k-point for the optics, 26 empty bands): 60 s on 4 vCPUs (Intel Xeon).", "Together these used 17 vCPU-minutes."]}}